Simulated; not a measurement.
{"formula": "Y4AlTe3", "space_group": "Cmmm", "property": "optical response and colour of a metal", "method": {"name": "r²SCAN+rVV10", "program": "dft", "known_error": "In our tests on 21 metals, its reflectance near 633 nm missed the measured one by 4 percentage points in the median, but by 19 to 28 in copper, TiN and AuAl₂, and in an earlier test by 38 in VN."}, "notes": ["The spectrum is that of independent particles, without local fields or spin–orbit coupling. The free electrons' damping isn't calculated, but taken as 0.1 eV. The transitions between bands are smeared by 0.1 eV, and their lifetimes, which would smooth peaks and dips, are left out.", "A reflectance is a flat surface's at normal incidence, and the colour is that of its mirror reflection in daylight. They and ε are means over polarisations. The film is free-standing and has that mean ε, and the sunlight is AM1.5G. The sphere is far smaller than the wavelength, and a value for a range is a mean over photon energy. The dip is the lowest clear local minimum from 390 to 750 nm, and its place is only rough.", "The lowest plasmon is taken as the first energy at which ε₁ rises through zero with an ε₂ under 2, or under 5 if that zero is sharp. The strongest peak of energy loss can lie far higher. Over 8 eV ε₁ often grazes zero, so the plasmon can be many eV wide, and another zero could have counted. Its energy hasn't been tested against measurement."], "values": {"unscreened_plasma_energy_of_free_electrons_eV": 3.34, "least_unscreened_plasma_energy_over_polarisations_eV": 3.09, "polarisation_of_plasmon_and_onset": "along c", "lowest_plasmon_eV": 15.34, "interband_onset_eV": null, "reflectance_percent": {"450 nm": 28, "550 nm": 32, "633 nm": 34, "650 nm": 35}, "permittivity_at_633_nm": {"ε1": 1.7, "ε2": 7.8}, "dip_in_reflectance": {"wavelength_nm": 400, "reflectance_percent": 27}, "interband_ε2": {"0.5 eV": 17, "0.75 eV": 18, "1 eV": 18, "1.25 eV": 14, "1.5 eV": 11, "2 eV": 7.5, "3 eV": 6.0, "5 eV": 8.5}, "colour_CIELAB": {"L*": 63, "a*": 1, "b*": 5, "C*": 5}, "sunlight_absorbed_by_an_opaque_piece_percent": 58, "daylight_through_a_10_nm_film_percent": 50, "width_of_hyperbolic_range_eV": 0.0, "absorption_of_a_small_sphere_in_water_um2_per_um3": {"400 to 700 nm": 20, "700 to 1350 nm": 11}, "mean_interband_ε2_from_800_to_2500_nm": 16}, "structure": {"cell": {"a": 8.807, "b": 12.289, "c": 4.262}, "sites": [["Y", "4g", 0.2657, 0, 0], ["Y", "4j", 0, 0.2628, 0.5], ["Al", "2c", 0.5, 0, 0.5], ["Te", "2d", 0, 0, 0.5], ["Te", "4e", 0.25, 0.25, 0]], "relaxed_in": "r²SCAN+rVV10", "starting_structure": "a calculated one from the Alexandria database"}, "ground_state": {"method": "r²SCAN+rVV10", "program": "dft", "energy_above_hull_meV_per_atom": 39, "magnetic_order": "none"}, "notes_on_the_results": {"notes": ["The free electrons' plasma energy is 3.34 eV (3.1 along a, 3.5 along b and 3.5 along c). The plasmon is given for light polarised along c, where the crystal conducts best. That polarisation's ε₁ first rises through zero at 1.77 eV, but with an ε₂ of 7.0 that is too damped to count as a plasmon. The lowest zero that is sharp, or has little loss, is the plasmon at 15.34 eV.", "Up to 8 eV, the mean ε₂ of the transitions between bands has local peaks of 19 at 0.8 eV and 9.1 at 4.8 eV. For light polarised along c, the ε₂ of the transitions between bands is already over 1 at 0.3 eV, the lowest energy that is looked at, so no onset is given. A clear window, in which it stays under 1 just above the plasmon, is looked for only where the plasmon lies under 5 eV.", "At 633 nm, depending on the polarisation, it reflects 36% along a, 35% along b and 32% along c, a contrast of 4 points.", "The absorption of a small sphere of it in water has no strong, clear peak between 0.5 and 5 eV, but rises to 45 μm² per μm³ by 5 eV. The sphere's plasmon needs ε₁ near −3.5 and a small ε₂.", "From 1.24 eV to 1.77 eV, ε₁ is negative for one polarisation and positive for another, and that is the widest of several such stretches. But to count as hyperbolic it has to be larger in size than ε₂ in both, and no such range is 0.05 eV wide. Within that stretch it comes nearest at 1.68 eV, where ε is 1.5 + 10i along a, −0.42 + 11i along b and −1.1 + 7.6i along c."]}, "run_times": {"this_property": ["r²SCAN+rVV10 single point with independent-particle optics (8 atoms, 250 k-points, 132 bands, k·p interpolation between the k-points): 1.7 min on 4 vCPUs (AMD EPYC)."]}}